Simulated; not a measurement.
{"formula": "Ba4Ti3O10", "space_group": "Fmm2", "property": "point defect", "of": {"defect": "interstitial O"}, "method": {"name": "DD-RSH-CAM supercell at one k-point, with the atoms held where r²SCAN left them after a search in PBEsol, and corrected for its size", "program": "VASP 6.6.1, with our DFT code for the band gap and the permittivities, and pydefect 0.10.1 for the correction", "known_error": "This sort of defect wasn't checked systematically, but donors' levels deeper than 0.1 eV were 0.4 eV from measured ones on average, and anion vacancies' 0.2 eV."}, "notes": ["Charges from +4 to −2 were calculated, in a supercell of 85 atoms whose images lie 9.0 Å apart. There, at one mean-value k-point, away from Γ, VASP relaxed 22 defect structures with PBEsol, and then, with r²SCAN, the best at each charge that the defect held. A relaxation stops, often at its first step in the second functional, once it is predicted to gain under 4 meV more in the first or 8 meV in the second, and that gain is counted. One that runs out of steps may have up to 50 meV left. The size correction (after Kumagai and Oba) uses a static permittivity of 29 to 44 by axis.", "Each charge's spin was chosen at a k-point that splits degenerate levels, and in PBEsol unless another came close there, so a higher one may be the true one. Only its likeliest places were calculated, so a lower one may have been missed. Only the nearest neighbours are listed, so longer bonds may be left out.", "The remaining notes are on the crystal's structure and ground state.", "The gap in r²SCAN is typically 20 to 30% too narrow, by our tests."], "caution": "Some of these results are doubtful; see the notes after them.", "values": {"host_band_gap_eV": 4.97, "stable_charges": [3, 2, 0, -2], "transition_levels": [{"charges": "+3/+2", "above_valence_band_eV": 0.68, "below_conduction_band_eV": 4.29}, {"charges": "+2/0", "above_valence_band_eV": 1.01, "below_conduction_band_eV": 3.96}, {"charges": "0/-2", "above_valence_band_eV": 3.09, "below_conduction_band_eV": 1.88}]}, "structure": {"cell": {"a": 5.701, "b": 29.168, "c": 5.722}, "sites": [["Ba", "8c", 0, 0.0677, 0], ["Ba", "8c", 0, 0.2016, 0.0016], ["Ti", "4a", 0, 0, 0.4855], ["Ti", "8c", 0, 0.1374, 0.4879], ["O", "8c", 0, 0.068, 0.5158], ["O", "8c", 0, 0.2036, 0.5152], ["O", "8d", 0.244, 0, 0.2691], ["O", "16e", 0.2446, 0.1369, 0.2669]], "relaxed_in": "r²SCAN", "starting_structure": "a calculated one from the Materials Project"}, "ground_state": {"method": "r²SCAN", "program": "our DFT code", "energy_above_hull_meV_per_atom": 3, "magnetic_order": "none"}, "notes_on_the_results": {"notes": ["VASP then ran DD-RSH-CAM on seven of the defect's structures and on the perfect cell, with the atoms held. Those are the states that were stable in r²SCAN or might become so, and the hybrid hasn't tested any other charge. The valence-band top is the perfect cell's highest level, moved by r²SCAN's step from its k-point to the true top, and the gap of 5.0 eV is DD-RSH-CAM's by our DFT code. DD-RSH-CAM's share of exact exchange falls from 100% at short range to 20% at long range, which is the inverse of the crystal's electronic permittivity, and is half way between at 0.3 Å. Where a band edge is made of d levels whose shell isn't full, DD-RSH-CAM's gap can be far too wide: by 1 to 3 eV in the monoxides from MnO to NiO (Liu et al., 2020, J. Phys.: Condens. Matter 32, 015502). In our tests it is 0.7 eV too wide in TiO₂, whose shell is empty, and in LiCoO₂, whose cobalt has no moment, it is 6.5 eV where HSE06 gives 4.2.", "As the Fermi level rises through the gap, the defect's charge goes from +3 to +2, then 0, then −2. (+3/+2) lies 0.68 eV above the valence-band top and 4.29 eV below the conduction-band bottom. (+2/0) lies 1.01 eV above the valence-band top and 3.96 eV below the conduction-band bottom. It takes more than one electron at once (negative U), and there the charge +1 lies 0.14 eV higher. (0/−2) lies 3.09 eV above the valence-band top and 1.88 eV below the conduction-band bottom. It takes more than one electron at once (negative U), and there the charge −1 lies 0.19 eV higher.", "Counting from the valence-band top, the study from r²SCAN's energies, in HSE06's gap of 3.8 eV, has (+2/0) at 0.30 eV; (0/−2) at 2.24 eV. That puts (+2/0) 3.54 eV and (0/−2) 1.61 eV below HSE06's conduction-band bottom.", "At a charge of −2, it has 4 Ba at 2.41 Å and 4 O at 2.69 to 2.73 Å. At a charge of 0, it has 1 O at 1.46 Å. At a charge of +2, it has 2 O at 1.48 Å. At a charge of +3, with one unpaired electron and 48% of the atoms' spin on one O, it has 2 O at 1.47 Å.", "At a charge of +1, DD-RSH-CAM leaves a force of 4.9 eV/Å, net of any in the perfect cell, on an atom of a localised state that misses being stable by 0.14 eV, so that state might gain up to some tenths of an eV by relaxing.", "In the study in r²SCAN, the last hole at a charge of +3 and +2 is bound hardly more deeply, if at all, than one that traps itself in the perfect crystal, which gains 0.42 eV with its self-interaction avoided. So it may belong or pass to the host, and those charges may not be stable."]}, "run_times": {"this_property": ["Our DFT code, r²SCAN DFPT permittivity and Born charges with their ground state (17 atoms, 60 k-points, further k-points of its own for the field's response): 18 s on 16 vCPUs (AMD EPYC).", "Our DFT code, RPA@r²SCAN dielectric matrix at one q-point with its ground state (17 atoms, 9 k-points, 992 empty bands, 150 eV screening cutoff): 58 s on 16 vCPUs (AMD EPYC).", "Our DFT code, DD-RSH-CAM single point (17 atoms, 49 k-points): 92 s on 16 vCPUs (AMD EPYC).", "Our DFT code, DD-RSH-CAM's screened stand-in single point with band energies (17 atoms, 49 k-points, bands at 4 k-points): 2.6 min on 16 vCPUs (AMD EPYC).", "Our DFT code, r²SCAN single point (17 atoms, 40 k-points): 17 s on 4 vCPUs (AMD EPYC).", "Our DFT code, HSE06 single point with band energies (17 atoms, 49 k-points, bands at 4 k-points): 2.2 min on 16 vCPUs (AMD EPYC).", "Our DFT code, r²SCAN single point with band energies (17 atoms, 81 k-points, bands at 4 k-points): 24 s on 4 vCPUs (AMD EPYC).", "Our DFT code, r²SCAN DFPT Γ-point phonons, permittivity and Born charges with their ground state (17 atoms, 60 k-points, further k-points of its own for the field's response): 45 s on 16 vCPUs (AMD EPYC).", "pydefect, finite-size charge corrections, 29 runs: 2 to 3 s each on 4 vCPUs (AMD EPYC), summing to 73 s.", "Its runs, timed or not, include those on the perfect crystal, and the semilocal search for the defect's structures."]}}